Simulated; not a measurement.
{"formula": "Zn2SnGeN4", "space_group": "I-4", "property": "elastic stiffness", "method": {"name": "r²SCAN, from the stresses under strains of about 1% with the atoms relaxed, at 0 K", "program": "dft", "known_error": "In our tests of r²SCAN on semiconductors and insulators without moments, the bulk modulus was typically 6% from the measured one (167 crystals), and the shear modulus 4%, mostly too high (57)."}, "notes": ["The constants are the independent ones, in Voigt's notation, with x along a and y in the plane of a and b.", "The first three moduli are a polycrystal's, as Hill's means of Reuss's and Voigt's bounds, and they give the sound speeds and the Debye temperature. The hydrostatic bulk modulus is a single crystal's, in the limit of zero pressure. The minimum conductivity is Cahill's estimate of what vibrations alone would carry in the same solid fully disordered, at high temperature, and isn't the crystal's.", "An elastically stable crystal can still have unstable vibrations.", "The values leave out spin–orbit coupling.", "The remaining notes are on the crystal's structure and ground state.", "The gap in r²SCAN is typically 20 to 30% too narrow, by our tests."], "structure": {"cell": {"a": 4.647, "c": 9.166}, "sites": [["Zn", "2a", 0, 0, 0], ["Zn", "2c", 0, 0.5, 0.25], ["Sn", "2b", 0, 0, 0.5], ["Ge", "2d", 0, 0.5, 0.75], ["N", "8g", 0.2306, 0.2647, 0.8673]], "relaxed_in": "r²SCAN", "starting_structure": "a calculated one from the Open Quantum Materials Database"}, "values": {"bulk_modulus_GPa": 168, "shear_modulus_GPa": 83.4, "young_modulus_GPa": 215, "poisson_ratio": 0.29, "elastically_stable": true, "elastic_constants_GPa": {"C11": 229, "C12": 132, "C13": 138, "C33": 238, "C44": 122, "C66": 117, "C16": -1.2}, "density_g_per_cm3": 6.35, "hydrostatic_bulk_modulus_GPa": 168, "bulk_modulus_bounds_GPa": [168, 168], "shear_modulus_bounds_GPa": [75.3, 91.6], "universal_anisotropy_index": 1.1, "bulk_over_shear_modulus": 2.01, "young_moduli_along_x_y_z_GPa": [131, 131, 133], "linear_compressibilities_along_x_y_z_per_TPa": [2.1, 2.1, 1.77], "longitudinal_sound_speed_km_per_s": 6.63, "transverse_sound_speed_km_per_s": 3.63, "mean_sound_speed_km_per_s": 4.04, "debye_temperature_K": 521, "minimum_lattice_thermal_conductivity_W_per_m_K": 1.4}, "ground_state": {"method": "r²SCAN", "program": "dft", "energy_above_hull_meV_per_atom": 15, "magnetic_order": "none"}, "run_times": {"this_property": ["r²SCAN relaxation in a fixed cell for the elastic constants, 4 runs (8 atoms, 200 k-points): from 11 s (4 steps) to 16 s (5 steps) on 16 vCPUs (AMD EPYC), summing to 55 s."]}}